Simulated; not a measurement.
{"formula": "GaN", "space_group": "P6_3mc", "property": "point defect", "of": {"defect": "As on N's site"}, "method": {"name": "HSE06 supercell at one k-point, with the atoms relaxed from where r²SCAN left them after a search in PBEsol, and corrected for its size, with r²SCAN's changes of energy in a larger supercell of 140 atoms", "program": "VASP 6.6.1, with our DFT code for the band gap and the permittivities, and pydefect 0.10.1 for the correction", "known_error": "This sort of defect wasn't checked systematically, but donors' levels deeper than 0.1 eV were 0.3 eV from measured ones on average, and anion vacancies' 0.5 eV; those tests had no larger supercell and no relaxation in the hybrid. This method failed a later check on impurities of many sorts, though it would have passed without the cases in Ge. It missed 11 of 52 measured levels, and we allowed at most a fifth. With each missed one put at a band edge, it was off by 17% of the gap on average, and a guess of mid-gap by 24%. That leaves out 54 more, which it hadn't settled or hadn't been run for. Of the 33 in hosts other than Ge it missed 2, and was off by 9%, against that guess's 24%."}, "notes": ["Charges from +4 to −2 were calculated, in a supercell of 72 atoms whose images lie 9.5 Å apart. There, at one mean-value k-point, away from Γ, VASP relaxed 28 defect structures with PBEsol, and then, with r²SCAN, the best at each charge that the defect held. A relaxation stops, often at its first step in the second functional, once it is predicted to gain under 4 meV more in the first or 8 meV in the second, and that gain is counted. One that runs out of steps may have up to 50 meV left. The size correction (after Kumagai and Oba) uses a static permittivity of 9.6 to 10.6 by axis.", "An electron that might trap itself beside it wasn't sought. Only the nearest neighbours are listed, so longer bonds may be left out.", "The remaining notes are on the crystal's structure and ground state.", "The gap in r²SCAN is typically 20 to 30% too narrow, by our tests."], "caution": "Some of these results are doubtful; see the notes after them.", "structure": {"cell": {"a": 3.183, "c": 5.183}, "sites": [["Ga", "2b", "1/3", "2/3", 0], ["N", "2b", "1/3", "2/3", 0.3768]], "relaxed_in": "r²SCAN", "starting_structure": "a calculated one from the Materials Project"}, "values": {"host_band_gap_eV": 3.2, "stable_charges": [1, 0], "further_charges_may_be_stable": true, "transition_levels": [{"charges": "+1/0", "above_valence_band_eV": 0.5, "below_conduction_band_eV": 2.7}], "capture_of_a_carrier": {"charge_before": 1, "captures": "electron", "zero_phonon_line_eV": 2.7, "relaxation_energy_eV": 0.53, "mean_phonon_energy_meV": 59, "huang_rhys_factor": null, "classical_barrier_to_nonradiative_capture_eV": null, "emission_peak_if_radiative_eV": 2.17, "emission_width_at_300_K_eV": 0.46}}, "measured": ["Measured on GaN (P63mc): defect level above the valence band 0.6 eV (for As, donor-like state, approximate value)."], "ground_state": {"method": "r²SCAN", "program": "our DFT code", "energy_above_hull_meV_per_atom": 0, "magnetic_order": "none"}, "notes_on_the_results": {"notes": ["VASP then relaxed the perfect cell and six of the defect's structures in HSE06, on the same lattice. The perfect cell's atoms hardly moved. The valence-band top is the perfect cell's highest level, moved by r²SCAN's step from its k-point to the true top, and the gap of 3.2 eV is HSE06's by our DFT code.", "With r²SCAN, VASP also relaxed the states that are stable or nearly so in a larger supercell, of 140 atoms whose images lie 12.2 Å apart, and corrected them likewise. That changed their energies by −0.11 eV at +1 and −0.30 eV at 0. HSE06 wasn't run in that cell, and its energies at those charges are given the same changes. A still larger cell might move a level by up to as much again, either way.", "Not every state passed its checks in the larger supercell: at a charge of +2, a carrier that was held in the first cell didn't stay localised there. So that cell gives no settled energy at a charge of +2. Any figure for that charge is only rough, and takes its change from the nearest states that passed, as −0.11 eV at +2.", "As the Fermi level rises through the gap, the defect's charge goes from +1 to 0. (+1/0) lies 0.50 eV above the valence-band top and 2.70 eV below the conduction-band bottom. No negative state was found to be stable in the gap.", "At a charge of 0, it has 4 Ga at 2.25 Å, where N had 4 Ga at 1.95 Å. At a charge of +1, with one unpaired electron and 33% of the atoms' spin on one As, it has 4 Ga at 2.28 to 2.34 Å, where N had 4 Ga at 1.95 Å.", "The defect's own relaxation in HSE06 gained 0.06 eV at +4, 0.03 eV at +3, 0.07 eV at +2, 0.01 eV at +1 and 0.00 eV at 0.", "At a charge of +1 the defect can capture an electron from the conduction-band bottom, which frees 2.70 eV. The atoms then move, by 1.3 amu^½ Å in mass-weighted distance, and give 0.53 eV to phonons, so the emission peaks at 2.17 eV. Of that relaxation, 0.17 eV is the correction for the cell's size, mostly for the ions' polarisation beyond it. The motion and its forces are only those within the cell. By the forces that set off that motion, the phonons' mean energy is 59 meV. That makes the band 0.42 eV wide at half its height in the cold, and 0.46 eV at 300 K. The classical barrier to capture and the Huang–Rhys factor are too sensitive to the small forces that were left on the initial structure to be given. Any error in HSE06's gap passes into these energies. Stiff modes rule the phonons' mean energy, so a Huang–Rhys factor made from it would be a lower bound. In our one test, HSE06 put the emission of C in GaN 0.6 eV too low.", "HSE06 often makes so wide a gap too narrow, by a few tenths of an eV or, in the widest, by over 2 eV, so levels may lie further from one edge or both than is given, and one just inside the true gap may be missed."]}, "run_times": {"this_property": ["Our DFT code, r²SCAN single point (4 atoms, 245 k-points): 5 s on 4 vCPUs (AMD EPYC).", "Our DFT code, HSE06 single point (4 atoms, 245 k-points): 9 s on 16 vCPUs (AMD EPYC).", "Our DFT code, r²SCAN single point with band energies (4 atoms, 486 k-points, bands at 4 k-points): 3 s on 4 vCPUs (AMD EPYC).", "Our DFT code, r²SCAN DFPT Γ-point phonons, permittivity and Born charges with their ground state (4 atoms, 486 k-points, 486-point k-mesh for the density and further k-points of its own for the field's response): 17 s on 4 vCPUs (AMD EPYC).", "pydefect, finite-size charge corrections, 45 runs: 2 to 5 s each on 4 vCPUs, summing to 1.7 min.", "Its runs, timed or not, include those on the perfect crystal, and the semilocal search for the defect's structures."]}}